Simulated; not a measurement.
{"formula": "SrAg2F8", "space_group": "I-4", "property": "band gap", "method": {"name": "HSE06, without phonons or spin–orbit coupling, but for the values that name the coupling", "program": "dft", "known_error": "In our one test on a compound with trivalent Cu, Ag or Au, the mixed-valent AgO, HSE06's gap was a few tenths of an eV narrower than the measured one, though it often overstates other metals' gaps between d levels."}, "notes": ["If this gap lies between the filled and the empty d levels of Ag, excitations within that shell can absorb light far below it.", "Coordinates of k are in the reciprocal axes of the conventional cell."], "structure": {"cell": {"a": 9.477, "c": 7.019}, "sites": [["Ag", "8g", 0.1615, 0.2213, 0.618], ["Sr", "2a", 0, 0, 0], ["Sr", "2c", 0, 0.5, 0.25], ["F", "8g", 0.0217, 0.8359, 0.7089], ["F", "8g", 0.0435, 0.7674, 0.2894], ["F", "8g", 0.0939, 0.4021, 0.5458], ["F", "8g", 0.1557, 0.233, 0.014]], "relaxed_in": "r²SCAN", "starting_structure": "a guess, made by putting other elements into another crystal's structure, and relaxing or resizing it with learned potentials"}, "values": {"band_gap_eV": 3.82, "gap_type": "direct", "valence_top_at": "zone-boundary point k = (0.5, 0.5, 0)", "conduction_bottom_at": "zone-boundary point k = (0.5, 0.5, 0)", "least_direct_gap_eV": 3.82, "band_gap_with_spin_orbit_eV": 3.77}, "ground_state": {"method": "r²SCAN", "program": "dft", "energy_above_hull_meV_per_atom": 0, "band_gap_eV": 2.21, "magnetic_order": "none"}, "notes_on_the_results": {"notes": ["The gap with spin–orbit coupling is HSE06's, less the 0.05 eV that the coupling takes from the gap in r²SCAN on this structure.", "In hindsight, the test on AgO probably shows no error of HSE06's."]}, "run_times": {"this_property": ["HSE06 single point with band energies (22 atoms, 45 k-points, bands at 6 k-points): 57 s on 16 vCPUs (AMD EPYC).", "r²SCAN+SOC single point with band energies (22 atoms, 32 k-points, with a search for the band edges over many further k-points): 66 s on 16 vCPUs (AMD EPYC).", "Together these used 33 vCPU-minutes.", "Of these, the runs added for a study of the band edges with spin–orbit coupling (methods run: r²SCAN+SOC) used 18 vCPU-minutes.", "A calculation may also rest on runs that weren't added for it."]}}